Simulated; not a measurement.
{"fragment": "Al(CH3)3", "formula": "AlC3H9", "covered_by": "hfac*, 4 in the cell, or 2.2 a nm²", "abbreviations": {"hfac": "hexafluoroacetylacetonate, C5HO2F6"}, "face": "θ-CuAl₂(001)", "about": "Part of a network of reactions for the thermal atomic layer deposition of CuAl2 on itself. The slab was cut from the crystal at rev-vdW-DF2's lattice (a = 6.044, c = 4.870 Å), and is 7.1 Å thick, with its lowest 55% of atoms held and Al outermost. In rev-vdW-DF2 it had the lowest surface energy of 29 endings of 9 low-index faces that aren't polar, each in its smallest cell, at chemical potentials midway between those of the film's equilibria with its two neighbouring solids. In rev-vdW-DF2's tests of this slab with Cl, CO and an adatom, a finer k-mesh than the energies' moved an energy of adsorption by up to 0.07 eV (5.8%), a wider cell (where the site was the same) by 0.02 eV (1.8%), and more held layers by 0.10 eV (8.0%), where the percentages are of those energies' mean size. The film is taken to be this form of the crystal, though it may grow in another, or be amorphous.", "method": "Plane-wave PAW DFT in our DFT code. rev-vdW-DF2 made the structures and vibrations, from starts that learned potentials proposed, and r²SCAN+rVV10, optB88-vdW and RPBE are single points on those structures. optB88-vdW is close kin to rev-vdW-DF2, so their agreement shows little. RPBE has no dispersion, so it binds large fragments too weakly, to the slab and to each other. A star marks what is adsorbed. Energies are electronic, with no zero-point energy unless they say so. PET-MAD ran with D3 dispersion. The slab is Al80Cu30, with its lowest 60 atoms held, in a cell of 1.83 nm² by 30 Å, with a dipole correction. Its k-mesh is 2×2 shifted for structures and 3×3 for energies, which are extrapolated from a Gaussian smearing of 0.2 eV. Each energy had a search for lower electronic states. rev-vdW-DF2's also tested for a magnet, and the other methods have spin only where it found one. In a bond or a structure the slab's atoms are marked (s) and the layer's (l), and z is from the slab's highest atom under the layer alone. Atoms count as bonded within 1.22 times the sum of their covalent radii plus 0.1 Å, and hollows of different stacking aren't told apart. Wavenumbers are with the slab held still, so by the reduced mass the stretch of a bond to one of its atoms is too low, by up to about half where that atom is much the lighter. The layer is held still too, so the stretch of a heavy atom's bond to one of its light atoms can be several times too low. The layer's copies are spectators, and whatever the equation names is added to them. Every structure has that same count, which stay whole on the slab but are arranged anew, and its energy is taken against the layer alone, as its own search arranged it, which needn't be the lowest way. What is added can squeeze the spectators into the rest of a small cell, which can cost more than on a wide face at this coverage. Only a metal atom that is added, bare or in a complex, may bond to spectators, and not if one of its ligands is their like. Any other bond to one counts as another species, and so as another step. Whether such a layer would form, or last at a process's temperature, isn't tested here.", "the_layer_alone_in_rev-vdW-DF2": {"copies_by_their_bonds": {"C to 1 Al; O to 1 Al; O to 2 Al": 2, "C to 1 Al; O to 2 Al (×2)": 2}}, "known_errors": ["Against 9 binding energies of H, O and small molecules on Ru, Rh and Ir, derived from measurements, the mean absolute error was 0.33 eV (29% of the mean size) in rev-vdW-DF2, 0.49 (43%) in r²SCAN+rVV10, 0.33 (29%) in optB88-vdW and 0.29 (25%) in RPBE. In rev-vdW-DF2, all of them were too strong. RPBE's error is mostly that of NH₃ and two alkanes, which it binds too weakly or not at all. In rev-vdW-DF2, 7 differences between them of over 0.2 eV (0.61 on average) were 25% off, and 100% had the right sign. So rev-vdW-DF2 missed our pass mark (0.2 eV and 25%, with differences under 50% off and 85% right in sign). Trends between faces are barely tested. No measured case had a halogen, a precursor or a large ligand, or was on Mo or a compound.", "In all 26 whole reactions that were checked against tabulated enthalpies (of metal halides, carbonyls and RuO₄), all four methods put the way from the gaseous precursor to the film too far uphill, by a mean 1.6 to 1.9 eV a molecule (47% to 57% of the mean size). Their spread doesn't show this error, and how it's shared among the steps is unknown.", "That check is of clean faces. Among spectators only two values were checked, water's binding among O on Ru and CO's barrier to burning among O on Rh (with 0.44 of a layer, against the measured 0.5), and the mean absolute error was 0.18 eV (20% of the mean size) in rev-vdW-DF2, 0.33 (37%) in r²SCAN+rVV10, 0.18 (21%) in optB88-vdW and 0.27 (30%) in RPBE. These are too few for a pass.", "A lower arrangement may exist. A fragment that is no step's reactant has seldom had such a start.", "Of 161 random states and tops on covered faces, a search twice as long from another seed found one lower by over 0.1 eV for 29 (18%), by 1.12 eV at most, and only a higher one for 25. It found one for 1 of the 2 that had none.", "In 14 random cases with no spin in the narrower cells, VASP's r²SCAN+rVV10 gave the saddles' heights over their two ends within 0.008 eV of this program's on average (1.0% of their mean size), and 0.04 eV at worst."], "search": "The learned potential PET-MAD relaxed 56 starts, and then 32 changes to the lowest. The starts brought the free molecule down onto the layer or into a hole in it, or took its poses from the clean face, so a lower form may lie behind a barrier. Some were set aside, as a spectator broke up (4 starts); one of the slab's atoms left its site (1 start). Another learned potential relaxed the lowest again. DFT relaxed 6 of the proposed structures.", "reaction": "Al(CH3)3(g) → Al(CH3)3*", "its_energy_eV": {"covered": {"rev-vdW-DF2": -0.6, "r²SCAN+rVV10": -0.64, "optB88-vdW": -0.77, "RPBE": 0.22, "range": "0.99 eV, 178% of their mean size (0.17 eV without RPBE)", "signs": "differ, but only by RPBE's"}, "clean": {"rev-vdW-DF2": -0.98, "r²SCAN+rVV10": -1.14, "optB88-vdW": -1.03, "RPBE": -0.21}}, "rise_from_the_clean_face_eV": {"rev-vdW-DF2": 0.39, "r²SCAN+rVV10": 0.5, "optB88-vdW": 0.26, "RPBE": 0.43, "range": "0.24 eV, 61% of their mean size (0.24 eV without RPBE)", "signs": "agree"}, "in_rev-vdW-DF2": {"bonded": "C to 1 Al", "bonded_on_the_clean_face": "Al to 2 Al; C to 1 Al", "bonds_to_the_slab_Å": {"C10–Al(s)": [2.54]}, "own_bonds_Å": {"Al1–C2": 1.95, "Al1–C6": 1.95, "Al1–C10": 2.02}, "bader_charge_e": 0.07, "bader_charges_e": {"Al1": 2.25, "C2": -0.74, "C6": -0.74, "C10": -0.82}, "work_function_eV": {"the_layer_alone": 5.09, "with_it": 4.8}, "wavenumbers_cm-1": "36 52 58 64 83 100 114 136 160 181 203 231 495 557 600 605 633 679 723 767 804 884 1187 1189 1346 1371 1395 1396 1399 1403 2900 2928 2937 2993 2998 3006 3017 3037 3099", "to_the_nearest_spectators_Å": ["H13–F(l) 2.40", "Al1–F(l) 3.39", "Al1–F(l) 3.67"], "structure_Å": "Al1 0.00 0.00 4.19; C2 1.31 1.41 4.52; H3 2.26 0.98 4.86; H4 0.97 2.11 5.30; H5 1.53 2.00 3.61; C6 -1.28 -0.65 5.50; H7 -1.62 -1.68 5.31; H8 -2.17 0.00 5.52; H9 -0.85 -0.62 6.52; C10 0.00 -0.76 2.32; H11 1.05 -0.66 1.99; H12 -0.69 -0.08 1.79; H13 -0.35 -1.80 2.36; Al(s) 0.15 -1.41 -0.13; F(l) -2.43 -2.86 1.80; F(l) 0.26 -3.38 4.16; F(l) -3.20 0.86 2.61"}, "notes": ["Some of the clean face's values are from a cell of another width.", "Al(CH3)3* is bound differently on the clean face (Al to 2 Al; C to 1 Al), so the two faces' values are of unlike states."], "run_times": ["a search for a fragment's layers with the learned potential PET-MAD (208 atoms): 3,384 s on 16 vCPUs (AMD EPYC).", "anneals by molecular dynamics, and relaxations with a learned potential, and not DFT (166 atoms): 98 s on one shared H100.", "relaxations with a learned potential, and not DFT, 2 runs (166 to 179 atoms): 2 to 3 s each on one shared H100.", "rev-vdW-DF2 relaxation of a slab in our DFT code, 11 runs (166 to 179 atoms): 114 to 1,897 s each on 16 vCPUs (AMD EPYC, Intel Xeon).", "rev-vdW-DF2 single point on a slab in our DFT code, with a search for lower electronic states, 3 runs (166 atoms): 57 to 302 s each on 16 vCPUs (AMD EPYC, Intel Xeon).", "a search for a fragment's poses with the learned potential PET-MAD (123 atoms): 1,104 s on 16 vCPUs (AMD EPYC).", "a search for a fragment's poses among spectators with the learned potential PET-MAD (179 atoms): 2,841 s on 16 vCPUs (AMD EPYC).", "a run of our DFT code that needed more memory, 4 runs (166 to 179 atoms): 230 to 665 s each on 16 vCPUs (AMD EPYC, Intel Xeon).", "rev-vdW-DF2 single point on a slab in our DFT code, with a search for lower electronic states, 4 runs (166 to 179 atoms): 218 to 294 s each on 32 vCPUs (AMD EPYC).", "r²SCAN+rVV10 single point on a slab in our DFT code, with a search for lower electronic states, 4 runs (166 to 179 atoms): 423 to 1,025 s each on 16 vCPUs (AMD EPYC, Intel Xeon).", "optB88-vdW single point on a slab in our DFT code, with a search for lower electronic states, 4 runs (166 to 179 atoms): 152 to 343 s each on 16 vCPUs (Intel Xeon).", "RPBE single point on a slab in our DFT code, with a search for lower electronic states, 4 runs (166 to 179 atoms): 75 to 371 s each on 16 vCPUs (AMD EPYC, Intel Xeon).", "rev-vdW-DF2 force constants of an adsorbate by finite differences in our DFT code, 3 runs (179 atoms): 766 to 1,567 s each on 16 vCPUs (AMD EPYC, Intel Xeon).", "rev-vdW-DF2 relaxation with a molecule's height held in our DFT code, with the learned potential PET-MAD choosing the steps, 2 runs (179 atoms): 453 to 490 s each on 16 vCPUs (Intel Xeon)."]}